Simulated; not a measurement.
{"material": "amorphous SiO₂/largely crystalline HfO₂ with an oxide layer of 50% Ce and 50% Yb, at 3.6×10¹⁴ cations/cm²", "family": "thinner and thicker dipole layers between amorphous silica and largely crystalline hafnia", "design": {"dopant": "Ce", "codopant": "Yb", "share": 50, "cations": 4}, "added_cations_1e14_per_cm2": {"Ce": 1.81, "Yb": 1.81}, "method": "Learned potentials made this structure. NEP89 quenched the two films, and PET-MAD relaxed them, and then, with every mass set to 25 u, melted the middle of the stack at 5000 K, held it at 3200 K for 4.5 ps, cooled it to 1400 K in 9 ps and then to 100 K, and relaxed it. r²SCAN in VASP at 420 eV (PAW, Γ point, dipole correction) then relaxed it for up to 12 steps, towards 0.12 eV/Å. Atoms tagged 0 stayed where the potentials put them, and those tagged 2 moved as one body. A threshold shift is the vacuum step of a blank, which is the same stack with a layer of HfO₂, less this stack's. The learned potential is poor for open 4f shells, so it melted Lu in place of Yb, and only the DFT relaxation tells the two apart. There Yb is trivalent, with its 4f electrons held in the core, so their levels are left out of the gap. Our DFT code has no PAW file of Eu, Gd or Yb with 4f in the core, so VASP calculated these cells. The undoped ones are our DFT code's. The blank's layer has as many cations as this one. What HSE06 adds to the blank is taken from a blank with eight. No cell was tested for whether bonds still join the silica to the hafnia.", "check_against_measurements": "At this dose the method failed its check. With La, Al and Y, mean shifts from the blank were 0.165 V off, where predicting no shift gives 0.166, though the three came out in the measured order. From the stack with no layer, which wasn't the check's zero, they were 0.05 V off. The measured values were interpolated or scaled from other doses, and the other elements and quantities are unchecked at this one. No measured shift was compared for Ce. No measured shift was compared for Yb.", "limits": "There is no silicon channel, gate metal or fixed charge, and the layer was put at the interface by hand. The potentials have no explicit long-range electrostatics. PET-MAD's energies favour large dipoles more than r²SCAN's do, so it probably exaggerates differences between layers. The slab's free faces can set its gap. The melt's height is fixed by an assumed volume for each oxide, which the added thickness mostly repeats.", "note": "This is one small glass. Its step scatters from glass to glass by 0.6 to 1.2 V, depending on the layer, so only the mean of many is a prediction. A state's shares are of its weight inside VASP's PAW spheres, and another division would give other shares.", "zero_of_the_shifts": "The blank only adds HfO₂ to HfO₂, which should shift nothing, yet its vacuum step lies 0.21 ± 0.05 V from that of the stack with no layer, for an unknown cause. So the zero of these shifts is unsure by about that much, and those from the blank were mostly more negative than the measured ones.", "threshold_shift_of_all_cells_V": {"mean": -0.228, "standard_error": 0.074, "cells": 122, "mean_from_the_stack_with_no_layer": -0.015}, "r2SCAN": {"vacuum_step_hafnia_less_silica_eV": -0.679, "slab_gap_eV": 1.886, "highest_filled_state_shares": {"O": 0.92, "Si": 0.0, "Hf": 0.07, "Yb": 0.0, "Ce": 0.0}, "lowest_empty_state_shares": {"O": 0.01, "Si": 0.0, "Hf": 0.0, "Yb": 0.0, "Ce": 0.98}, "threshold_shift_V": -0.571, "largest_force_left_eV_per_angstrom": 0.138, "dopants": {"Ce": {"effective_coordination_number": 5.31, "oxygen_bond_angstrom": 2.237, "share_of_its_oxygens_on_Si": 0.31, "share_of_its_oxygens_on_Hf": 0.85}, "Yb": {"effective_coordination_number": 4.89, "oxygen_bond_angstrom": 2.193, "share_of_its_oxygens_on_Si": 0.33, "share_of_its_oxygens_on_Hf": 0.67}}, "Si_O_Si_bridges": 40, "oxygens_on_one_Si": 15, "O_O_bonds": 0}, "structure_from_the_learned_potentials": {"cell_angstrom": [10.5, 10.5, 28.0], "elements": "O O Si O O O O O O Si Si Si Si O O Si O Si O O O Si Si O O Si O O Si O O O O Si O Si Si O O Si O O O O O O O O Si O O O Si O O O O Si Si Si Si O Si Si O O O O O Si O O Hf O O Hf O Hf Hf O O O Hf Hf O O Hf O Hf O Hf O O O Hf O Hf O O O O O Hf O O O O O O O O O O O O O O O O Hf O O Hf Hf O O O Hf O O Hf Hf O O O Hf O O Hf Hf O Hf Hf Hf O Yb O O Yb Ce Ce O O O O", "tags": "11001001010010001110111011101010100111100110100101100101011000010011101021212121212121112222221211111221222211121111211111121122221122221221212211111111111", "positions_angstrom": [[8.099, 4.035, 11.189], [4.304, 8.63, 9.887], [0.344, 5.976, 6.217], [9.718, 9.804, 5.406], [6.216, 2.329, 10.217], [4.152, 6.838, 7.904], [7.251, 0.693, 5.29], [5.976, 5.057, 10.314], [0.529, 8.757, 7.524], [6.611, 0.947, 10.931], [0.458, 9.596, 8.896], [3.5, 6.407, 6.477], [3.008, 9.091, 10.732], [6.832, 5.11, 6.767], [0.654, 3.058, 7.949], [5.507, 4.121, 6.636], [6.842, 10.332, 9.783], [9.538, 10.324, 11.289], [8.099, 5.713, 9.125], [6.113, 8.684, 7.91], [4.025, 3.554, 10.819], [5.277, 3.647, 9.825], [7.521, 5.454, 10.606], [4.323, 5.068, 6.02], [3.173, 0.205, 15.21], [1.986, 1.224, 11.483], [3.016, 8.265, 12.092], [5.189, 3.599, 8.144], [0.692, 2.108, 9.203], [5.562, 2.706, 5.764], [8.931, 9.343, 12.367], [8.28, 10.356, 7.493], [5.925, 0.494, 12.271], [6.818, 10.139, 8.177], [4.544, 0.043, 5.374], [1.297, 3.861, 15.618], [9.063, 4.008, 14.197], [10.203, 3.716, 15.307], [9.639, 9.556, 9.87], [5.759, 1.071, 5.927], [3.595, 9.379, 7.524], [5.089, 3.164, 13.802], [2.344, 4.096, 14.478], [9.48, 6.137, 7.147], [5.527, 2.993, 16.472], [8.721, 3.647, 7.497], [3.735, 7.748, 5.515], [1.667, 9.011, 9.82], [0.486, 8.895, 5.89], [0.473, 0.502, 11.671], [7.981, 6.646, 11.559], [1.92, 6.02, 6.695], [4.563, 8.34, 8.328], [8.376, 1.193, 11.319], [1.916, 9.595, 5.446], [2.004, 2.055, 10.088], [0.292, 7.362, 5.321], [2.354, 7.063, 12.969], [6.172, 2.926, 14.961], [8.717, 0.44, 6.022], [3.476, 9.358, 5.896], [0.119, 4.393, 5.738], [10.071, 3.192, 6.733], [9.041, 2.801, 11.445], [9.642, 1.796, 6.02], [0.574, 0.648, 8.52], [10.376, 3.0, 18.513], [10.088, 0.389, 18.998], [2.304, 2.176, 12.694], [8.234, 5.179, 7.634], [3.132, 0.106, 11.295], [5.866, 0.78, 7.523], [6.674, 5.839, 21.183], [3.219, 8.229, 18.734], [4.925, 6.953, 20.892], [3.488, 3.798, 12.784], [6.672, 4.466, 22.655], [4.893, 4.152, 18.528], [1.426, 3.176, 22.283], [6.86, 8.274, 18.533], [3.175, 4.467, 22.654], [6.681, 0.287, 19.085], [8.425, 8.426, 22.279], [3.1, 1.21, 17.101], [1.427, 9.681, 20.697], [3.161, 5.474, 19.007], [8.558, 4.22, 18.486], [10.205, 0.572, 15.206], [3.173, 5.839, 21.181], [3.174, 9.716, 22.655], [10.175, 0.593, 21.179], [10.174, 4.469, 22.656], [3.175, 2.026, 22.71], [6.675, 7.276, 22.708], [1.408, 9.192, 18.644], [1.426, 4.43, 20.7], [6.578, 6.636, 17.384], [10.227, 5.42, 19.083], [4.99, 8.053, 16.879], [3.282, 2.953, 18.274], [7.533, 3.746, 14.666], [8.423, 4.431, 20.7], [8.425, 3.175, 22.283], [8.168, 5.537, 17.045], [10.175, 2.027, 22.707], [3.174, 7.275, 22.706], [4.925, 1.704, 20.893], [10.175, 7.278, 22.707], [6.626, 3.056, 18.798], [9.18, 5.532, 13.779], [9.779, 8.383, 14.61], [8.423, 9.68, 20.695], [5.012, 0.357, 17.113], [6.633, 9.129, 14.625], [4.969, 5.47, 16.974], [3.2, 0.255, 18.952], [8.424, 6.955, 20.892], [1.521, 5.053, 16.743], [1.488, 2.464, 16.466], [6.753, 1.522, 17.45], [8.441, 2.597, 17.101], [8.343, 0.028, 17.008], [10.146, 1.441, 17.174], [6.674, 0.59, 21.183], [10.125, 8.285, 18.734], [1.476, 8.116, 16.855], [10.174, 9.719, 22.649], [1.426, 8.426, 22.279], [4.924, 9.677, 20.698], [1.426, 1.707, 20.892], [8.553, 9.393, 18.702], [1.406, 4.297, 18.64], [4.926, 4.428, 20.698], [6.675, 2.026, 22.709], [6.675, 9.717, 22.654], [4.925, 8.423, 22.282], [0.79, 7.031, 12.47], [8.424, 1.706, 20.892], [3.174, 0.59, 21.184], [9.42, 7.26, 12.926], [1.424, 6.956, 20.891], [4.943, 9.374, 18.534], [10.174, 5.841, 21.184], [4.926, 3.174, 22.281], [6.552, 5.61, 19.074], [5.085, 10.498, 14.194], [2.482, 7.594, 14.507], [1.361, 0.096, 17.171], [1.313, 9.437, 15.2], [8.4, 10.106, 14.643], [3.145, 6.862, 16.817], [9.459, 2.918, 12.993], [6.617, 1.324, 15.029], [3.161, 5.735, 12.6], [10.06, 2.667, 10.225]]}, "structure_after_r2SCAN": {"cell_angstrom": [10.5, 10.5, 28.0], "elements": "O O Si O O O O O O Si Si Si Si O O Si O Si O O O Si Si O O Si O O Si O O O O Si O Si Si O O Si O O O O O O O O Si O O O Si O O O O Si Si Si Si O Si Si O O O O O Si O O Hf O O Hf O Hf Hf O O O Hf Hf O O Hf O Hf O Hf O O O Hf O Hf O O O O O Hf O O O O O O O O O O O O O O O O Hf O O Hf Hf O O O Hf O O Hf Hf O O O Hf O O Hf Hf O Hf Hf Hf O Yb O O Yb Ce Ce O O O O", "tags": "11001001010010001110111011101010100111100110100101100101011000010011101021212121212121112222221211111221222211121111211111121122221122221221212211111111111", "positions_angstrom": [[8.118, 3.974, 11.173], [4.306, 8.635, 9.885], [0.344, 5.976, 6.217], [9.718, 9.804, 5.406], [6.262, 2.292, 10.174], [4.152, 6.838, 7.904], [7.251, 0.693, 5.29], [5.965, 4.995, 10.331], [0.529, 8.757, 7.524], [6.632, 0.917, 10.909], [0.458, 9.596, 8.896], [3.5, 6.407, 6.477], [2.995, 9.021, 10.741], [6.832, 5.11, 6.767], [0.654, 3.058, 7.949], [5.507, 4.121, 6.636], [6.854, 10.292, 9.778], [9.531, 10.25, 11.274], [8.092, 5.672, 9.135], [6.113, 8.684, 7.91], [4.051, 3.43, 10.839], [5.282, 3.59, 9.826], [7.509, 5.39, 10.612], [4.323, 5.068, 6.02], [3.145, -0.07, 15.17], [1.973, 1.142, 11.484], [2.974, 8.082, 12.019], [5.189, 3.599, 8.144], [0.733, 2.098, 9.2], [5.562, 2.706, 5.764], [8.973, 9.238, 12.348], [8.28, 10.356, 7.493], [5.935, 0.459, 12.24], [6.818, 10.139, 8.177], [4.544, 0.043, 5.374], [1.311, 3.602, 15.603], [9.056, 3.852, 14.204], [10.217, 3.552, 15.28], [9.626, 9.518, 9.837], [5.759, 1.071, 5.927], [3.595, 9.379, 7.524], [5.082, 3.034, 13.823], [2.389, 3.952, 14.507], [9.48, 6.137, 7.147], [5.539, 2.71, 16.48], [8.721, 3.647, 7.497], [3.735, 7.748, 5.515], [1.672, 9.008, 9.809], [0.486, 8.895, 5.89], [0.465, 0.432, 11.637], [7.947, 6.582, 11.572], [1.92, 6.02, 6.695], [4.563, 8.34, 8.328], [8.395, 1.133, 11.285], [1.916, 9.595, 5.446], [2.058, 1.938, 10.067], [0.292, 7.362, 5.321], [2.311, 6.885, 12.902], [6.163, 2.688, 14.96], [8.717, 0.44, 6.022], [3.476, 9.358, 5.896], [0.119, 4.393, 5.738], [10.071, 3.192, 6.733], [9.065, 2.744, 11.428], [9.642, 1.796, 6.02], [0.574, 0.648, 8.52], [10.389, 2.617, 18.459], [10.077, -0.006, 18.957], [2.25, 2.114, 12.688], [8.234, 5.179, 7.634], [3.114, -0.006, 11.424], [5.866, 0.78, 7.523], [6.669, 5.396, 21.124], [3.215, 7.843, 18.638], [4.92, 6.51, 20.833], [3.498, 3.661, 12.798], [6.667, 4.023, 22.596], [4.888, 3.777, 18.483], [1.421, 2.732, 22.224], [6.869, 7.89, 18.502], [3.17, 4.024, 22.595], [6.68, -0.113, 19.028], [8.42, 7.983, 22.22], [3.077, 0.862, 17.065], [1.422, 9.238, 20.637], [3.166, 5.063, 18.983], [8.558, 3.852, 18.44], [10.199, 0.33, 15.182], [3.168, 5.396, 21.121], [3.169, 9.273, 22.596], [10.17, 0.15, 21.12], [10.17, 4.026, 22.597], [3.17, 1.582, 22.65], [6.67, 6.832, 22.649], [1.393, 8.82, 18.577], [1.421, 3.987, 20.64], [6.568, 6.262, 17.374], [10.215, 5.009, 19.04], [5.021, 7.716, 16.828], [3.279, 2.571, 18.227], [7.545, 3.477, 14.66], [8.418, 3.988, 20.641], [8.42, 2.732, 22.223], [8.14, 5.164, 17.003], [10.17, 1.584, 22.648], [3.169, 6.832, 22.646], [4.92, 1.261, 20.833], [10.17, 6.835, 22.648], [6.606, 2.654, 18.781], [9.109, 5.38, 13.774], [9.745, 8.182, 14.583], [8.418, 9.237, 20.636], [4.989, 0.044, 17.099], [6.587, 8.939, 14.416], [4.943, 5.139, 16.964], [3.178, -0.152, 18.9], [8.419, 6.512, 20.832], [1.529, 4.751, 16.769], [1.489, 2.165, 16.392], [6.735, 1.175, 17.43], [8.431, 2.246, 17.068], [8.328, -0.303, 16.962], [10.131, 1.086, 17.155], [6.669, 0.147, 21.123], [10.112, 7.919, 18.634], [1.48, 7.8, 16.784], [10.169, 9.276, 22.589], [1.421, 7.983, 22.22], [4.919, 9.234, 20.639], [1.421, 1.264, 20.833], [8.541, 9.023, 18.643], [1.42, 3.903, 18.606], [4.921, 3.985, 20.638], [6.67, 1.582, 22.649], [6.67, 9.274, 22.595], [4.92, 7.98, 22.222], [0.74, 6.853, 12.423], [8.419, 1.263, 20.832], [3.169, 0.147, 21.124], [9.393, 7.106, 12.926], [1.419, 6.512, 20.831], [4.939, 9.009, 18.468], [10.169, 5.398, 21.124], [4.921, 2.731, 22.222], [6.556, 5.193, 19.028], [5.027, 10.271, 14.074], [2.455, 7.402, 14.436], [1.34, -0.228, 17.136], [1.266, 9.159, 15.176], [8.355, 9.93, 14.601], [3.144, 6.519, 16.748], [9.482, 2.812, 12.97], [6.544, 1.069, 14.981], [3.112, 5.557, 12.527], [10.125, 2.65, 10.244]]}, "run_times": ["melt and quench of 2 cells with the learned potential PET-MAD, 64 runs (155 atoms): 1,972 to 4,486 s each on 4 vCPUs (AMD EPYC, Intel Xeon).", "r²SCAN relaxation in VASP, 128 runs (155 atoms): 1,279 to 12,850 s each on 16 vCPUs (AMD EPYC, Intel Xeon).", "HSE06 single point in VASP, 4 runs (155 atoms): 1,274 to 2,523 s each on 16 vCPUs (AMD EPYC, Intel Xeon)."]}